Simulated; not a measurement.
{"title": "On LaF₃(0001), one La atom takes 1 NH₂ in exchange for the surface's halide", "sort": "ligand exchange", "process": "A model of a step in thermal atomic layer etching. Materials and reagents are varied systematically, so this pair needn't be a known or workable etch.", "surface": "LaF₃(0001). The reacting atom is one of the top La atoms, chosen for its low coordination. It starts with 9 F as neighbours, of which no F is terminal.", "notation": "Each energy is that of its equation's right side less the left, so it's negative where energy is released. What isn't in square brackets is a gas.", "series": [{"series": "On fluorides and fluorinated surfaces, a metal atom takes 1 NH₂ in exchange for the surface's halide", "what_changes": "the surface", "here": "LaF₃(0001)"}, {"series": "On LaF₃(0001), one La atom takes 1 of an anionic ligand in exchange for the surface's halide", "what_changes": "the ligand", "here": "NH₂"}, {"series": "On LaF₃(0001), one La atom takes one NH₂ after another", "what_changes": "their number", "here": 1}], "method": {"slab": "The slab was cut from the crystal, at r²SCAN+rVV10's lattice, as a stoichiometric and nonpolar one whose ending the learned potential PET-MAD chose. Both its sides were relaxed in r²SCAN+rVV10 before its lowest atoms were held. For this record DFT relaxed all but the 24 held atoms of the slab's 108 (La₂₇F₈₁), in a periodic cell of 12.39 by 12.39 Å at 60° (1.33 nm²) that is 30 Å high.", "dft": "Plane-wave PAW DFT in our DFT code, with a cutoff of 570 eV (around which the plane waves fade out), the Γ point alone, Gaussian smearing of 0.02 eV and a dipole correction. Each gas is one molecule in a box, at the same cutoff. Structures were converged on r²SCAN+rVV10's own forces, to 0.03 eV/Å unless a doubt says otherwise, by our optimiser, in which a learned potential only chooses the next point. Each energy is then a single point with a search for lower electronic states, magnetic ones included. The values in HSE06-D3(BJ), rev-vdW-DF2, RPBE and ωB97M-V are such single points on r²SCAN+rVV10's structures, and not those methods' own minima or saddles. RPBE has no dispersion term, so can put a state that dispersion binds, as it does a large adsorbed molecule, far too high.", "search": "Each changed surface was searched with the potential PET-MAD-S 1.6, learned from r²SCAN without spin, with D3(BJ) added, in 144 to 480 relaxations from random starts, short hot dynamics, ligands placed anew and hops of anions. Only forms in which every ligand is whole and bonded to the reacting atom, and no other metal atom has moved by over 1.6 Å, were counted. Those counts include a deeper search, from new starts and with more moves of anions, for the surface without its La atom and 3 F. The vacancy was also searched without the limit on moves, which gained 0.1 eV at most. Molecules' shapes and spins were searched with the learned potential OrbMol-v2. DFT relaxed the lowest one or few of each, and its own lowest is given. A lower form may exist.", "crystal": "The bulk crystal is LaF₃ in the space group P-3c1, relaxed in r²SCAN+rVV10, with a 4×4×3 mesh of k-points."}, "known_errors": ["This sort missed our check against the temperatures at which chlorosilanes and TiCl₄ begin to etch fluoride powders, which tests only an order. Over 17 cases, the energy of an atom's whole removal from one flat face in r²SCAN+rVV10 put 28 of 38 like pairs (74%) in the measured order, where the mark was 75% and chance gives 50%. Those cases rest on seven slabs, and no other ligand or sort of surface was tested.", "A search with twice the effort and another seed led DFT to a form of one of the changed surfaces over 0.1 eV lower in 11 of 46 repeated cases (by up to 1.33 eV). Those repeats were made without any deeper search. On halides, slabs with 1.5 to 2.1 times the atoms changed 12 cases' energies by 0.076 eV on average (2.1% of their mean size), and by at most 0.22. VASP, on the same structures and where it found the same total moments, changed 26 cases' energies by 0.035 eV on average (1.3% of their mean size), and by at most 0.18. A finer k-mesh changed 24 cases' energies by 0.007 eV on average (0.2% of their mean size), and by at most 0.08.", "With two or more ligands on the atom, one search alone can miss a far lower form. ", "Molecules and crystals passed our check of the changes between like cases, against measured or tabulated enthalpies, which include the vibrations that these energies lack. r²SCAN+rVV10's mean errors, with their shares of the enthalpies' mean size, were 0.17 eV (5%) for 19 sublimations of halides, 0.10 eV (9%) for 13 gaseous dimers and adducts, 0.31 eV (33%) for 9 gas reactions that each exchange two to four F for Cl (half of it from InF₃ alone) and 0.33 eV (35%) for 4 reactions that form gaseous acetylacetonates. In the first two groups its values mostly lie above the enthalpies. On r²SCAN+rVV10's structures the four shares were 4, 8, 50 and 52% in HSE06-D3(BJ); 11, 10, 39 and 46% in rev-vdW-DF2; 43, 42, 41 and 53% in RPBE; 4, 5, 35 and 24% in ωB97M-V.", "Energies are electronic ones, extrapolated to no smearing, with no zero-point, thermal or entropy terms and no spin–orbit coupling. They hold for this slab and coverage, and the slab's size wasn't varied for this case.", "These are differences between minima. No barrier was calculated, nor any decomposition of the ligands, and each gas is the one written molecule, though some would condense or form larger ones."], "values": [{"quantity": "energy to take up the last ligand from its acid", "definition": "[the starting surface] + NH₃ → [the surface with 1 NH₂ on its La atom and 1 F fewer] + HF", "eV": {"r²SCAN+rVV10": 1.53, "HSE06-D3(BJ)": 1.42, "rev-vdW-DF2": 1.48, "RPBE": 1.62, "ωB97M-V": 1.51}, "agreement": "The 4 methods with dispersion agree on the sign, and span 0.11 eV, or 7% of r²SCAN+rVV10's value. RPBE, without dispersion, has the same sign as r²SCAN+rVV10."}, {"quantity": "energy for the atom to leave with its ligands", "definition": "[the surface with 1 NH₂ on its La atom and 1 F fewer] → [the surface without its La atom and 3 F] + LaF₂(NH₂)", "eV": {"r²SCAN+rVV10": 6.34, "HSE06-D3(BJ)": 5.94, "rev-vdW-DF2": 5.37, "RPBE": 2.96, "ωB97M-V": 6.52}, "agreement": "The 4 methods with dispersion agree on the sign, and span 1.15 eV, or 18% of r²SCAN+rVV10's value. RPBE, without dispersion, has the same sign as r²SCAN+rVV10."}, {"quantity": "energy for the atom to leave as its plain halide", "definition": "[the starting surface] → [the surface without its La atom and 3 F] + LaF₃", "eV": {"r²SCAN+rVV10": 6.3, "HSE06-D3(BJ)": 5.88, "rev-vdW-DF2": 5.32, "RPBE": 3.04, "ωB97M-V": 6.5}, "agreement": "The 4 methods with dispersion agree on the sign, and span 1.18 eV, or 19% of r²SCAN+rVV10's value. RPBE, without dispersion, has the same sign as r²SCAN+rVV10."}, {"quantity": "energy of the whole removal from this site", "definition": "[the starting surface] + NH₃ → [the surface without its La atom and 3 F] + LaF₂(NH₂) + HF", "eV": {"r²SCAN+rVV10": 7.87, "HSE06-D3(BJ)": 7.36, "rev-vdW-DF2": 6.85, "RPBE": 4.58, "ωB97M-V": 8.03}, "agreement": "The 4 methods with dispersion agree on the sign, and span 1.18 eV, or 15% of r²SCAN+rVV10's value. RPBE, without dispersion, has the same sign as r²SCAN+rVV10."}, {"quantity": "energy of the whole removal from the bulk crystal", "definition": "[one La atom's share of the bulk crystal] + NH₃ → LaF₂(NH₂) + HF", "eV": {"r²SCAN+rVV10": 6.14, "HSE06-D3(BJ)": 5.89, "rev-vdW-DF2": 5.46, "RPBE": 3.92, "ωB97M-V": 6.26}, "agreement": "The 4 methods with dispersion agree on the sign, and span 0.80 eV, or 13% of r²SCAN+rVV10's value. RPBE, without dispersion, has the same sign as r²SCAN+rVV10."}], "states": {"about": "All of these are r²SCAN+rVV10's, unless a key names another method. An atom's number is its place in the cell, and a bonded neighbour is any atom within about 1.3 times the sum of the covalent radii. A slab's gap and edges are those of the whole thin slab at its k-points, surface states and underside included, so they aren't the material's own. Where a molecule has no bound empty level, its LUMO is a state of its box. The dipole is the whole cell's, and is positive where its positive end is on top. Numbers differ from state to state. Positions are those of the reacting atom, its ligands and their bonded neighbours, or of the atoms around a vacancy, with the vacuum along +z.", "each": [{"state": "the starting surface", "formula": "La₂₇F₈₁", "bonded_neighbours_Å": {"La27": "9 F at 2.37 to 2.97"}, "bonds_that_tie_it_to_the_surface_Å": {"La27": [2.37, 2.41, 2.42, 2.43, 2.48, 2.49, 2.51, 2.59, 2.97]}, "bader_charges_e": {"La27": 2.39}, "gap_eV": {"r²SCAN+rVV10": 6.93, "HSE06-D3(BJ)": 9.03}, "band_edges_from_the_vacuum_eV": {"r²SCAN+rVV10": {"highest_filled": -8.97, "lowest_empty": -2.04}, "HSE06-D3(BJ)": {"highest_filled": -10.04, "lowest_empty": -1.01}}, "dipole_e_Å": 0.01, "positions_Å": "La27 4.07 2.27 14.47; F65 6.55 1.16 13.26; F75 4.26 2.13 12.07; F83 3.93 4.47 13.26; F84 1.91 1.52 13.26; F85 4.13 0.00 13.67; F86 2.06 3.58 15.10; F87 6.19 3.58 14.66; F98 5.65 0.96 15.67; F99 2.54 0.83 15.67"}, {"state": "the surface with 1 NH₂ on its La atom and 1 F fewer", "formula": "La₂₇NH₂F₈₀", "other_starts_relaxed_by_dft_lie_higher_by_eV": [0.02, 0.2, 0.26], "bonded_neighbours_Å": {"La27": "8 F at 2.40 to 2.80, N108 2.53"}, "bonds_that_tie_it_to_the_surface_Å": {"La27": [2.4, 2.43, 2.45, 2.48, 2.51, 2.53, 2.69, 2.8]}, "ligands'_bonds_to_metal_atoms_Å": ["NH₂: N108–La7 2.55, N108–La27 2.53"], "rise_from_its_starting_place_Å": 0.01, "bader_charges_e": {"La27": 2.35, "N108": -1.32, "sum over the ligands": -0.65}, "gap_eV": {"r²SCAN+rVV10": 4.38, "HSE06-D3(BJ)": 6.03}, "band_edges_from_the_vacuum_eV": {"r²SCAN+rVV10": {"highest_filled": -6.32, "lowest_empty": -1.93}, "HSE06-D3(BJ)": {"highest_filled": -7.0, "lowest_empty": -0.97}}, "dipole_e_Å": 0.08, "positions_Å": "La7 6.09 -1.13 14.49; La27 4.09 2.26 14.48; F65 6.45 1.27 13.35; F75 4.20 2.09 12.06; F83 4.07 4.49 13.27; F84 1.85 1.42 13.26; F85 4.11 -0.01 13.70; F86 2.06 3.59 15.00; F87 6.21 3.56 14.85; F98 2.50 0.84 15.68; N108 5.48 0.81 16.02; H109 6.20 1.22 16.62; H110 4.81 0.41 16.68"}, {"state": "NH₃", "formula": "NH₃", "bonded_neighbours_Å": {"H1": "N2 1.01"}, "bader_charges_e": {"H1": 0.35, "N2": -1.05}}, {"state": "HF", "formula": "HF", "bonded_neighbours_Å": {"H1": "F2 0.92"}, "bader_charges_e": {"H1": 0.72, "F2": -0.72}}, {"state": "the surface without its La atom and 3 F", "formula": "La₂₆F₇₈", "other_starts_relaxed_by_dft_lie_higher_by_eV": [0.05, 0.15], "bonded_neighbours_Å": {"F82": "La15 2.37, La26 2.47, La14 2.67", "F73": "La25 2.37, La26 2.58, La24 2.66", "F81": "La5 2.45, La24 2.46, La22 2.61", "F94": "La7 2.43, La19 2.55, La25 2.61", "F84": "La19 2.33, La22 2.37", "F83": "La7 2.31, La14 2.42", "F95": "La14 2.32, La15 2.37", "La15": "8 F at 2.37 to 2.96"}, "gap_eV": {"r²SCAN+rVV10": 6.39, "HSE06-D3(BJ)": 8.53}, "dipole_e_Å": 0.2, "positions_Å": "La15 0.14 2.26 14.46; F73 4.30 2.24 11.92; F81 4.04 4.77 13.41; F82 2.01 1.29 13.35; F83 4.10 -0.75 15.29; F84 -5.83 3.83 15.07; F94 6.53 1.07 13.49; F95 1.17 0.60 15.81"}, {"state": "LaF₂(NH₂)", "formula": "LaNH₂F₂", "bonded_neighbours_Å": {"La1": "F3 2.12, F2 2.12, N4 2.26"}, "bader_charges_e": {"La1": 2.17, "F2": -0.76, "F3": -0.76, "N4": -1.34}, "homo_lumo_gap_eV": {"r²SCAN+rVV10": 4.19, "HSE06-D3(BJ)": 4.61}, "positions_Å": "La1 7.19 7.91 8.26; F2 7.40 6.28 9.60; F3 6.30 9.73 8.88; N4 8.95 8.19 6.87; H5 9.70 7.52 6.69; H6 9.22 9.04 6.38"}, {"state": "LaF₃", "formula": "LaF₃", "bonded_neighbours_Å": {"La1": "F2 2.10, F3 2.10, F4 2.10"}, "bader_charges_e": {"La1": 2.24, "F4": -0.75}}]}, "run_times": ["r²SCAN+rVV10 relaxation in our DFT code, with the learned potential PET-MAD choosing the steps, 11 runs (104 to 110 atoms): 36 to 127 s each on 16 vCPUs (AMD EPYC, Intel Xeon).", "r²SCAN+rVV10 single point in our DFT code, with a search for lower electronic states, 11 runs (104 to 110 atoms): 54 to 255 s each on 16 vCPUs (AMD EPYC, AMD EPYC 9755, Intel Xeon).", "search for low forms with the learned potential PET-MAD and D3(BJ), 5 runs (104 to 110 atoms): 1,138 to 3,701 s each on 16 vCPUs (AMD EPYC, Intel Xeon).", "search for low forms with the learned potential PET-MAD and D3(BJ) (108 atoms): 1,878 s on 32 vCPUs (AMD EPYC).", "rev-vdW-DF2 single point in our DFT code, with a search for lower electronic states, 4 runs (104 to 110 atoms): 42 to 167 s each on 16 vCPUs (AMD EPYC, AMD EPYC 9755).", "RPBE single point in our DFT code, with a search for lower electronic states, 4 runs (104 to 110 atoms): 34 to 98 s each on 16 vCPUs (AMD EPYC, AMD EPYC 9755).", "HSE06-D3(BJ) single point in our DFT code, with a search for lower electronic states, 3 runs (104 to 110 atoms): 15 to 18 s each on one H100.", "ωB97M-V single point in our DFT code, with a search for lower electronic states, 3 runs (104 to 108 atoms): 33 to 36 s each on one H200.", "ωB97M-V single point in our DFT code, with a search for lower electronic states (110 atoms): 36 s on one H100.", "search for a molecule's low forms with the learned potential OrbMol-v2, 4 runs (2 to 6 atoms): 16 to 19 s each on 8 vCPUs (AMD EPYC).", "r²SCAN+rVV10 relaxation of a molecule in our DFT code, with the learned potential OrbMol-v2 choosing the steps, 4 runs (2 to 6 atoms): 12 to 54 s each on 16 vCPUs (AMD EPYC, Intel Xeon).", "r²SCAN+rVV10 single point of a molecule in our DFT code, with a search for lower electronic states, 4 runs (2 to 6 atoms): 30 to 81 s each on 8 vCPUs (AMD EPYC, AMD EPYC 9755, Intel Xeon).", "rev-vdW-DF2 single point of a molecule in our DFT code, with a search for lower electronic states, 4 runs (2 to 6 atoms): 18 to 50 s each on 8 vCPUs (AMD EPYC, AMD EPYC 9755, Intel Xeon).", "RPBE single point of a molecule in our DFT code, with a search for lower electronic states, 4 runs (2 to 6 atoms): 9 to 29 s each on 8 vCPUs (AMD EPYC, Intel Xeon).", "HSE06-D3(BJ) single point of a molecule in our DFT code, with a search for lower electronic states, 4 runs (2 to 6 atoms): 19 to 58 s each on 8 vCPUs (AMD EPYC, Intel Xeon).", "ωB97M-V single point of a molecule in our DFT code, with a search for lower electronic states, 3 runs (2 to 4 atoms): 66 to 191 s each on 8 vCPUs (AMD EPYC, Intel Xeon).", "a run of our DFT code that needed more memory (6 atoms): 133 s on 8 vCPUs (AMD EPYC 9755).", "ωB97M-V single point of a molecule in our DFT code, with a search for lower electronic states (6 atoms): 17 s on one H100.", "HSE06-D3(BJ) single point in our DFT code, with a search for lower electronic states (104 atoms): 16 s on one H200.", "r²SCAN+rVV10 single point of the bulk crystal in our DFT code, with a search for lower electronic states (24 atoms): 11 s on 16 vCPUs (AMD EPYC).", "rev-vdW-DF2 single point of the bulk crystal in our DFT code, with a search for lower electronic states (24 atoms): 9 s on 16 vCPUs (AMD EPYC).", "RPBE single point of the bulk crystal in our DFT code, with a search for lower electronic states (24 atoms): 9 s on 16 vCPUs (AMD EPYC).", "HSE06-D3(BJ) single point of the bulk crystal in our DFT code, with a search for lower electronic states (24 atoms): 364 s on 16 vCPUs (AMD EPYC).", "ωB97M-V single point of the bulk crystal in our DFT code, with a search for lower electronic states (24 atoms): 36 s on one H200."]}